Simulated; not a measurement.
{"formula": "K2Sc2TiS6", "space_group": "C2/m", "property": "spin–orbit splittings at the band edges", "method": {"name": "r²SCAN with spin–orbit coupling", "program": "dft", "known_error": "In our tests on 11 semiconductors with no atom heavier than tellurium, r²SCAN's split-off energies were typically 5% under the measured ones (in Carrier and Wei, arXiv:cond-mat/0403409), while its gaps are usually too narrow, and its spin splittings have had only one test against measurement (Sakano et al., arXiv:1205.3005)."}, "notes": ["The bands, and so the gap, were made self-consistent with spin–orbit coupling, with no atom moved.", "The crystal has an inversion, which with time reversal keeps every level twofold, so no band's spins are split.", "Coordinates of k are in the reciprocal axes of the conventional cell.", "The remaining notes are on the crystal's structure and ground state.", "The gap in r²SCAN is typically 20 to 30% too narrow, by our tests."], "structure": {"cell": {"a": 6.396, "b": 11.022, "c": 7.764, "beta": 106.42}, "sites": [["K", "4g", 0, 0.1699, 0], ["Sc", "4h", 0, 0.333, 0.5], ["Ti", "2c", 0, 0, 0.5], ["S", "4i", 0.2547, 0, 0.3138], ["S", "8j", 0.2243, 0.1591, 0.6874]], "relaxed_in": "r²SCAN", "starting_structure": "a calculated one from the Alexandria database"}, "values": {"r²SCAN_gap_without_the_coupling_eV": 1.29, "r²SCAN_gap_with_the_coupling_eV": 1.26, "valence_top_at": "Γ", "conduction_bottom_at": "zone-boundary point k = (0, 1, 0)", "valence_spin_splitting_meV": 0, "valence_spin_splitting_coefficient_α_eV_Å": 0, "conduction_spin_splitting_meV": 0, "conduction_spin_splitting_coefficient_α_eV_Å": 0}, "ground_state": {"method": "r²SCAN", "program": "dft", "energy_above_hull_meV_per_atom": 0, "magnetic_order": "none"}, "notes_on_the_results": {"notes": ["Without the coupling, neither edge is a threefold level that lies clear of the other bands, so no split-off energy is given."]}, "run_times": {"this_property": ["r²SCAN+SOC single point with band energies (11 atoms, 36 k-points, with a search for the band edges over many further k-points): 10 s on 16 vCPUs (AMD EPYC)."]}}